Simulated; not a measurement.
{"material": "amorphous Hf₀.₉Ga₀.₁O₁.₄₂N₀.₃₅ on 4H-SiC", "family": "amorphous insulators on GaN and silicon carbide", "design": {"channel": "4H-SiC", "host": "Hf", "guest": "Ga", "share": 0.1, "nitrogen": 0.2}, "what": "one cell of amorphous Hf₀.₉Ga₀.₁O₁.₄₂N₀.₃₅", "formula": "Ga4Hf35N14O55", "method": "Quenched from the melt with the learned potential PET-MAD, which also gave the vibrations, and relaxed with its cell in r²SCAN (our DFT code). The gap with vibrations is from one snapshot, so its difference from the gap at rest is noisy. A gap is at Γ. It passes over one filled level for every 20 anions, and up to as many empty ones that are spread over fewer than ten atoms. The optical permittivity is from r²SCAN in VASP.", "check_against_measurements": {"summary": "Barriers for holes were compared with 18 photoemission values from three groups, mostly of simple oxides on GaN. A change of insulator within one group's values was 0.63 eV off, against 1.03 eV for predicting no change, but among the metal oxides alone it was hardly better than predicting no change. Barriers for electrons failed the same check (1.6 eV off, no better than no change), and oxynitrides, the interface's own dipole and the other properties are unchecked.", "properties": {"barrier for holes": {"bar": "missed, with an error in a change of 0.63 eV, where 0.5 was allowed and predicting no change gives 1.03", "least_change_taken_as_resolved": "0.65 eV"}}, "failed": {"barrier for electrons": "an error in a change of 1.63 eV, against a bar of 0.50 and 1.60 for predicting no change"}}, "known_limit": "Against 12 measured cases on GaN and SiC, ten of this method's conduction edges were within about 0.8 eV, as often high as low. MgO's was about 3 eV too low, and that of an oxide of Al and Ti 1.5 eV too high. So a change in the barrier for electrons between insulators was no better than predicting none.", "caveats": ["By our own rule, a cell is partly crystallised if its cations' strongest Bragg peak is over half a perfect crystal's. Glassy ones have 0.15 to 0.4 of it, and some lie between.", "The hybrid's gaps of these glasses can miss those of real films by about 2 eV either way. Silica's is 9.9 eV against a measured 8.9 (Afanas'ev and Stesmans, 2000), and MgO's barriers on GaN are 2.3 eV for holes and 0.1 for electrons, against a measured 1.2 and 2.8 (Supardan and colleagues, 2019)."], "quench_ps": 13.8, "partly_crystallised": false, "density_g_cm3": 9.046, "optical_permittivity_zz": 4.717, "gap_ev": {"r2scan": 3.67, "hse06": 4.542, "dielectric_dependent_pbe0": 4.972, "dielectric_dependent_pbe0_with_vibrations": 4.574}, "cations": {"Ga": {"anions_around": 4.0, "median_bond_angstrom": 1.897}, "Hf": {"anions_around": 6.429, "median_bond_angstrom": 2.136}}, "largest_force_left_ev_angstrom": 0.046, "structure_from_learned_potential": {"lattice_angstrom": [[11.171, 0.0, 0.0], [0.0, 11.171, 0.0], [0.0, 0.0, 11.171]], "sites_fractional": [["N", 0.8927, 0.4241, 0.7341], ["O", 0.385, 0.9778, 0.4293], ["Ga", 0.0353, 0.4672, 0.6535], ["O", 0.4314, 0.6137, 0.9474], ["O", 0.0928, 0.6604, 0.3387], ["O", 0.1645, 0.9439, 0.3495], ["O", 0.6459, 0.9535, 0.8876], ["O", 0.9113, 0.5753, 0.2019], ["N", 0.4464, 0.3965, 0.4596], ["Hf", 0.0768, 0.041, 0.9825], ["N", 0.8441, 0.3216, 0.9606], ["Hf", 0.093, 0.2126, 0.2337], ["O", 0.5031, 0.4259, 0.2232], ["Hf", 0.7612, 0.315, 0.6637], ["O", 0.8215, 0.7647, 0.5057], ["O", 0.16, 0.536, 0.8787], ["O", 0.1133, 0.3466, 0.747], ["Hf", 0.9367, 0.773, 0.6615], ["Hf", 0.7917, 0.837, 0.9333], ["O", 0.7519, 0.0029, 0.5403], ["O", 0.922, 0.7449, 0.0155], ["O", 0.5611, 0.2849, 0.658], ["Hf", 0.308, 0.5995, 0.8073], ["Hf", 0.5919, 0.0004, 0.4163], ["Hf", 0.8604, 0.0202, 0.1834], ["Hf", 0.6611, 0.6845, 0.5079], ["N", 0.9409, 0.8579, 0.2562], ["O", 0.2023, 0.0988, 0.119], ["Hf", 0.8868, 0.2735, 0.3987], ["O", 0.7691, 0.3347, 0.2556], ["Hf", 0.4354, 0.5782, 0.3524], ["Hf", 0.5227, 0.4688, 0.6144], ["Hf", 0.33, 0.0297, 0.2517], ["Ga", 0.468, 0.1893, 0.5566], ["Hf", 0.9272, 0.069, 0.6695], ["O", 0.1732, 0.4436, 0.5492], ["O", 0.8873, 0.9805, 0.9911], ["O", 0.6558, 0.4093, 0.809], ["O", 0.2754, 0.9129, 0.6253], ["Hf", 0.5258, 0.5207, 0.0722], ["N", 0.0004, 0.9218, 0.5669], ["N", 0.0376, 0.3602, 0.3433], ["Hf", 0.6047, 0.3575, 0.3544], ["Hf", 0.4076, 0.8106, 0.5376], ["O", 0.8326, 0.9199, 0.75], ["O", 0.3607, 0.2078, 0.8538], ["O", 0.7308, 0.349, 0.4887], ["Hf", 0.884, 0.9216, 0.4276], ["Hf", 0.5593, 0.0398, 0.0417], ["O", 0.4385, 0.3773, 0.9964], ["Hf", 0.1236, 0.8123, 0.2354], ["O", 0.6823, 0.5491, 0.6313], ["N", 0.5624, 0.8085, 0.4004], ["Hf", 0.3017, 0.254, 0.0392], ["O", 0.301, 0.8628, 0.1901], ["O", 0.7565, 0.148, 0.7456], ["O", 0.5818, 0.8101, 0.6422], ["O", 0.9449, 0.5419, 0.9403], ["Hf", 0.1043, 0.4994, 0.2329], ["Hf", 0.7999, 0.1525, 0.9309], ["O", 0.2868, 0.6783, 0.6445], ["O", 0.2627, 0.5019, 0.3451], ["O", 0.9694, 0.1255, 0.8392], ["N", 0.2638, 0.7631, 0.8862], ["O", 0.4136, 0.4569, 0.7523], ["O", 0.0997, 0.1172, 0.6285], ["Hf", 0.0809, 0.6941, 0.9518], ["Hf", 0.7889, 0.5285, 0.8448], ["N", 0.234, 0.1685, 0.3528], ["O", 0.0495, 0.8069, 0.8038], ["O", 0.0208, 0.3947, 0.1002], ["O", 0.7376, 0.9779, 0.3144], ["O", 0.1067, 0.8766, 0.0539], ["Hf", 0.2072, 0.1947, 0.7525], ["O", 0.1739, 0.6561, 0.1127], ["Hf", 0.1791, 0.619, 0.4976], ["Ga", 0.8605, 0.732, 0.1728], ["O", 0.7187, 0.0986, 0.0981], ["Hf", 0.5098, 0.3057, 0.8443], ["N", 0.9405, 0.1149, 0.3318], ["Hf", 0.6576, 0.9627, 0.7013], ["O", 0.4772, 0.628, 0.5368], ["O", 0.6038, 0.1799, 0.9252], ["N", 0.305, 0.2021, 0.5855], ["O", 0.5214, 0.9901, 0.2347], ["Hf", 0.2045, 0.0388, 0.5016], ["O", 0.8982, 0.2243, 0.575], ["O", 0.6267, 0.5511, 0.3811], ["Hf", 0.8405, 0.4289, 0.1159], ["O", 0.5308, 0.0407, 0.6006], ["O", 0.8022, 0.7025, 0.8013], ["O", 0.2238, 0.3476, 0.1687], ["N", 0.7181, 0.8046, 0.1092], ["Hf", 0.2682, 0.3302, 0.4443], ["O", 0.3166, 0.7201, 0.412], ["N", 0.0322, 0.6284, 0.6086], ["Ga", 0.2064, 0.8729, 0.7733], ["O", 0.976, 0.1431, 0.1025], ["O", 0.4829, 0.8717, 0.0431], ["Hf", 0.3483, 0.7537, 0.0493], ["O", 0.5544, 0.1835, 0.4045], ["O", 0.1922, 0.0251, 0.8399], ["N", 0.4645, 0.6597, 0.1818], ["Hf", 0.5687, 0.8114, 0.2101], ["O", 0.4203, 0.1359, 0.107], ["O", 0.1475, 0.2394, 0.9427], ["Hf", 0.0175, 0.3746, 0.905], ["O", 0.702, 0.5228, 0.0302]]}, "structure_after_r2scan": {"lattice_angstrom": [[11.329, -0.267, 0.178], [-0.267, 10.898, 0.122], [0.178, 0.122, 11.312]], "sites_fractional": [["N", 0.8895, 0.4256, 0.7296], ["O", 0.3821, 0.9764, 0.4308], ["Ga", 0.0341, 0.4645, 0.6519], ["O", 0.4282, 0.6131, 0.954], ["O", 0.1, 0.6548, 0.337], ["O", 0.1627, 0.9377, 0.3512], ["O", 0.6541, 0.953, 0.8865], ["O", 0.9073, 0.5777, 0.202], ["N", 0.4451, 0.3992, 0.4554], ["Hf", 0.074, 0.0455, 0.9844], ["N", 0.8426, 0.3263, 0.9622], ["Hf", 0.0929, 0.2004, 0.2435], ["O", 0.51, 0.4208, 0.2202], ["Hf", 0.7533, 0.3291, 0.6537], ["O", 0.8233, 0.7654, 0.513], ["O", 0.1647, 0.5354, 0.8908], ["O", 0.1198, 0.3576, 0.7511], ["Hf", 0.9401, 0.7744, 0.6587], ["Hf", 0.7943, 0.8366, 0.9283], ["O", 0.7512, 0.0067, 0.5358], ["O", 0.917, 0.7449, 0.0116], ["O", 0.5553, 0.2813, 0.6596], ["Hf", 0.3105, 0.6015, 0.8145], ["Hf", 0.5953, 0.0014, 0.4155], ["Hf", 0.853, 0.0142, 0.1762], ["Hf", 0.6609, 0.6844, 0.5111], ["N", 0.9385, 0.858, 0.2554], ["O", 0.2001, 0.0967, 0.1231], ["Hf", 0.8809, 0.272, 0.3938], ["O", 0.7668, 0.3279, 0.2528], ["Hf", 0.4367, 0.5817, 0.3552], ["Hf", 0.5062, 0.4638, 0.6117], ["Hf", 0.3309, 0.027, 0.2602], ["Ga", 0.467, 0.1735, 0.5626], ["Hf", 0.9295, 0.0853, 0.6678], ["O", 0.1639, 0.4365, 0.5402], ["O", 0.8885, 0.9869, 0.9838], ["O", 0.6594, 0.4073, 0.8108], ["O", 0.2705, 0.9106, 0.6271], ["Hf", 0.5297, 0.5227, 0.0741], ["N", 0.0049, 0.934, 0.5614], ["N", 0.0333, 0.3556, 0.3334], ["Hf", 0.6077, 0.364, 0.3523], ["Hf", 0.4095, 0.8108, 0.5442], ["O", 0.8372, 0.9239, 0.7455], ["O", 0.3565, 0.2039, 0.8585], ["O", 0.7326, 0.3487, 0.4784], ["Hf", 0.8876, 0.9317, 0.4248], ["Hf", 0.5571, 0.0458, 0.0456], ["O", 0.4439, 0.3744, 0.9995], ["Hf", 0.1177, 0.8114, 0.2329], ["O", 0.6736, 0.5277, 0.6136], ["N", 0.5604, 0.8075, 0.4034], ["Hf", 0.3006, 0.2498, 0.0413], ["O", 0.2963, 0.8636, 0.1875], ["O", 0.7541, 0.1524, 0.7387], ["O", 0.5899, 0.8003, 0.6465], ["O", 0.9526, 0.5448, 0.9352], ["Hf", 0.116, 0.4943, 0.2274], ["Hf", 0.7945, 0.1555, 0.9207], ["O", 0.2903, 0.6725, 0.649], ["O", 0.268, 0.4983, 0.3405], ["O", 0.967, 0.1475, 0.8349], ["N", 0.2694, 0.7698, 0.8907], ["O", 0.4101, 0.454, 0.7605], ["O", 0.0999, 0.1351, 0.6255], ["Hf", 0.0788, 0.6955, 0.9544], ["Hf", 0.7971, 0.5191, 0.8546], ["N", 0.2323, 0.1655, 0.3584], ["O", 0.0515, 0.7996, 0.8009], ["O", 0.0233, 0.4042, 0.0936], ["O", 0.7354, 0.9727, 0.3123], ["O", 0.102, 0.877, 0.051], ["Hf", 0.2079, 0.2023, 0.7528], ["O", 0.1727, 0.6576, 0.1115], ["Hf", 0.1791, 0.6175, 0.4946], ["Ga", 0.8566, 0.7323, 0.1701], ["O", 0.7198, 0.0984, 0.0914], ["Hf", 0.5076, 0.3063, 0.8463], ["N", 0.9351, 0.1085, 0.3343], ["Hf", 0.663, 0.9609, 0.7008], ["O", 0.4773, 0.6277, 0.5396], ["O", 0.6013, 0.1793, 0.9219], ["N", 0.3094, 0.1997, 0.5894], ["O", 0.5228, 0.9936, 0.2387], ["Hf", 0.1939, 0.0304, 0.5084], ["O", 0.8969, 0.2371, 0.5695], ["O", 0.6267, 0.5589, 0.3742], ["Hf", 0.8444, 0.4292, 0.1176], ["O", 0.5265, 0.021, 0.6021], ["O", 0.8041, 0.6974, 0.8006], ["O", 0.2207, 0.3473, 0.1648], ["N", 0.7225, 0.8129, 0.1104], ["Hf", 0.2712, 0.3259, 0.4476], ["O", 0.3222, 0.7202, 0.419], ["N", 0.0358, 0.6326, 0.6046], ["Ga", 0.2074, 0.8733, 0.7776], ["O", 0.9804, 0.1407, 0.1096], ["O", 0.4882, 0.8721, 0.0484], ["Hf", 0.3496, 0.7511, 0.0534], ["O", 0.5524, 0.1841, 0.4114], ["O", 0.1776, 0.0282, 0.8335], ["N", 0.4663, 0.6605, 0.1837], ["Hf", 0.5732, 0.8156, 0.2133], ["O", 0.4181, 0.1352, 0.1119], ["O", 0.1496, 0.2387, 0.9451], ["Hf", 0.0227, 0.3713, 0.9101], ["O", 0.7057, 0.5228, 0.036]]}, "run_times": ["r²SCAN and HSE06 on the channel's crystal in our DFT code (8 atoms): 8 s on 16 vCPUs (Intel Xeon).", "melt, quench and vibrations of the glass with PET-MAD, 6 runs (108 atoms): 1,229 to 2,431 s each on 4 vCPUs (AMD EPYC, Intel Xeon).", "r²SCAN relaxation of the glass in our DFT code, 6 runs (108 atoms): 190 to 1,023 s each on 16 vCPUs (AMD EPYC, Intel Xeon).", "levels of the glass in our DFT code, once with HSE06 and twice with dielectric-dependent PBE0, 6 runs (108 atoms): 527 to 1,532 s each on 16 vCPUs (AMD EPYC, Intel Xeon).", "melt and quench of the insulator on the channel with PET-MAD, 10 runs (287 atoms): 1,191 to 4,056 s each on 16 vCPUs (AMD EPYC).", "r²SCAN relaxation of the stack in our DFT code, 10 runs (383 atoms): 319 to 854 s each on 16 vCPUs (AMD EPYC, Intel Xeon)."]}